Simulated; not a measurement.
{"formula": "In2Si2O7", "space_group": "C2/m", "property": "point defect", "of": {"defect": "interstitial H"}, "method": {"name": "DD-RSH-CAM supercell at one k-point, with the atoms held where r²SCAN left them after a search in PBEsol, and corrected for its size", "program": "VASP 6.6.1, with our DFT code for the band gap and the permittivities, and pydefect 0.10.1 for the correction", "known_error": "This sort of defect wasn't checked systematically, but donors' levels deeper than 0.1 eV were 0.4 eV from measured ones on average, and anion vacancies' 0.2 eV."}, "notes": ["Charges from +1 to −1 were calculated, in a supercell of 88 atoms whose images lie 10.3 Å apart. There, at one mean-value k-point, away from Γ, VASP relaxed eleven defect structures with PBEsol, and then, with r²SCAN, the best at each charge that the defect held. A relaxation stops, often at its first step in the second functional, once it is predicted to gain under 4 meV more in the first or 8 meV in the second, and that gain is counted. One that runs out of steps may have up to 50 meV left. The size correction (after Kumagai and Oba) uses a static permittivity of 7.6 to 10.3 by axis.", "VASP then ran DD-RSH-CAM on four of the defect's structures and on the perfect cell, with the atoms held. Those are the states that were stable in r²SCAN or might become so, and the hybrid hasn't tested any other charge. The valence-band top is the perfect cell's highest level, moved by r²SCAN's step from its k-point to the true top, and the gap of 6.5 eV is DD-RSH-CAM's by our DFT code. DD-RSH-CAM's share of exact exchange falls from 100% at short range to 31% at long range, which is the inverse of the crystal's electronic permittivity, and is half way between at 0.3 Å.", "Only its likeliest places were calculated, so a lower one may have been missed. Only the nearest neighbours are listed, so longer bonds may be left out.", "In our tests on nine oxides of Zn, Cd or main-group metals, DD-RSH-CAM's gap was always wider than the measured one, by 0.7 eV on average. So this gap may be too wide, and levels may lie nearer one edge or both than is given.", "The remaining notes are on the crystal's structure and ground state.", "The gap in r²SCAN is typically 20 to 30% too narrow, by our tests."], "caution": "Some of these results are doubtful; see the notes after them.", "structure": {"cell": {"a": 6.65, "b": 8.634, "c": 4.711, "beta": 102.82}, "sites": [["In", "4g", 0, 0.3078, 0], ["Si", "4i", 0.2201, 0, 0.4101], ["O", "2c", 0, 0, 0.5], ["O", "4i", 0.3897, 0, 0.7171], ["O", "8j", 0.2348, 0.1557, 0.2186]], "relaxed_in": "r²SCAN", "starting_structure": "a measured one from the Crystallography Open Database"}, "values": {"host_band_gap_eV": 6.52, "stable_charges": [1, -1], "transition_levels": [{"charges": "+1/-1", "above_valence_band_eV": 6.1, "below_conduction_band_eV": 0.42}]}, "ground_state": {"method": "r²SCAN", "program": "our DFT code", "energy_above_hull_meV_per_atom": 0, "magnetic_order": "none"}, "notes_on_the_results": {"notes": ["As the Fermi level rises through the gap, the defect's charge goes from +1 to −1. (+1/−1) lies 6.10 eV above the valence-band top and 0.42 eV below the conduction-band bottom. It takes more than one electron at once (negative U), and there the charge 0 lies 0.17 eV higher.", "Counting from the valence-band top, the study from r²SCAN's energies, in HSE06's gap of 4.7 eV, has (+1/0) at 4.39 eV; (0/−1) unsettled at 4.70 eV. That puts (+1/0) 0.32 eV below HSE06's conduction-band bottom. That study's energy at a charge of 0 isn't plain r²SCAN's, whose self-interaction tends to spread a carrier. The trapped electron's energy is taken from its orbital, as calculated in the same structure without that carrier. Not all of that study's levels are settled.", "At a charge of +1, it has 1 O at 1.11 Å. At a charge of −1, it has 1 Si at 1.60 Å.", "With self-interaction taken out, the study in r²SCAN traps an electron 0.32 eV from the conduction-band bottom, at a charge of 0. Methods can differ by half an eV or more on such a carrier, even on one structure."]}, "run_times": {"this_property": ["Our DFT code, r²SCAN DFPT permittivity and Born charges with their ground state (11 atoms, 80 k-points, further k-points of its own for the field's response): 10 s on 16 vCPUs (Intel Xeon).", "Our DFT code, RPA@r²SCAN dielectric matrix at one q-point with its ground state (11 atoms, 5 k-points, 1,184 empty bands, 150 eV screening cutoff): 10 s on 16 vCPUs (AMD EPYC).", "Our DFT code, DD-RSH-CAM single point (11 atoms, 48 k-points): 20 s on 16 vCPUs (Intel Xeon).", "Our DFT code, DD-RSH-CAM's screened stand-in single point with band energies (11 atoms, 48 k-points, bands at 3 k-points): 42 s on 16 vCPUs (AMD EPYC).", "Our DFT code, r²SCAN single point (11 atoms, 80 k-points): 7 s on 4 vCPUs (AMD EPYC).", "Our DFT code, HSE06 single point with band energies (11 atoms, 48 k-points, bands at 3 k-points): 27 s on 16 vCPUs (AMD EPYC).", "Our DFT code, r²SCAN single point with band energies (11 atoms, 144 k-points, bands at 4 k-points): 11 s on 4 vCPUs (AMD EPYC).", "Our DFT code, r²SCAN DFPT Γ-point phonons, permittivity and Born charges with their ground state (11 atoms, 80 k-points, further k-points of its own for the field's response): 21 s on 16 vCPUs (AMD EPYC).", "pydefect, finite-size charge corrections, 20 runs: 2 to 3 s each on 4 vCPUs (AMD EPYC), summing to 53 s.", "Its runs, timed or not, include those on the perfect crystal, and the semilocal search for the defect's structures."]}}